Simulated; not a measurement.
{"formula": "SrO3", "space_group": "Aea2", "property": "point defect", "of": {"defect": "Cl on O's site", "site": ["O", "8b", 0.1199, 0.1432, 0.6168]}, "method": {"name": "HSE06 supercell at one k-point, with the atoms held where r²SCAN left them after a search in PBEsol, and corrected for its size", "program": "VASP 6.6.1, with our DFT code for the band gap and the permittivities, and pydefect 0.10.1 for the correction", "known_error": "Twenty donors' levels were 0.13 eV from measured ones on average, but the eight deeper than 0.1 eV were 0.3 off and the worst 1.2; it binds localised holes less deeply than our study in r²SCAN, by up to 2 eV in the widest gaps."}, "notes": ["Only the nearest neighbours are listed, so longer bonds may be left out.", "The remaining notes are on the crystal's structure and ground state.", "The gap in r²SCAN is typically 20 to 30% too narrow, by our tests."], "caution": "Some of these results are doubtful; see the notes after them.", "structure": {"cell": {"a": 5.862, "b": 6.533, "c": 5.952}, "sites": [["Sr", "4a", 0, 0, 0], ["O", "4a", 0, 0, 0.4729], ["O", "8b", 0.1199, 0.1432, 0.6168]], "relaxed_in": "r²SCAN", "starting_structure": "a calculated one, made by putting other elements into a structure from the Materials Project or the Crystallography Open Database and relaxing it with the learned potential PET-OMat"}, "values": {"host_band_gap_eV": 4.48, "stable_charges": [0, -1], "further_charges_may_be_stable": true, "transition_levels": [{"charges": "0/-1", "above_valence_band_eV": 1.43, "below_conduction_band_eV": 3.05}]}, "ground_state": {"method": "r²SCAN", "program": "our DFT code", "energy_above_hull_meV_per_atom": 71, "magnetic_order": "none"}, "notes_on_the_results": {"notes": ["Charges from +1 to −1 were calculated, in a supercell of 64 atoms whose images lie 10.6 Å apart. There, at one mean-value k-point, away from Γ, VASP relaxed ten defect structures with PBEsol, and then, with r²SCAN, the best at each charge that the defect held. A relaxation stops, often at its first step in the second functional, once it is predicted to gain under 4 meV more in the first or 8 meV in the second, and that gain is counted. One that runs out of steps may have up to 50 meV left. The size correction (after Kumagai and Oba) uses a static permittivity of 6.2 to 13.3 by axis. Of two sites it is on the one that is lowest at a charge of +1, by 0.38 eV in PBEsol. Its other charges were started only there, and on another site its levels may differ.", "VASP then ran HSE06 on two of the defect's structures and on the perfect cell, with the atoms held. Those are the states that were stable in r²SCAN or might become so, and the hybrid hasn't tested any other charge. The valence-band top is the perfect cell's highest level, moved by r²SCAN's step from its k-point to the true top, and the gap of 4.5 eV is HSE06's by our DFT code.", "As the Fermi level rises through the gap, the defect's charge goes from 0 to −1. (0/−1) lies 1.43 eV above the valence-band top and 3.05 eV below the conduction-band bottom. No positive state was found to be stable in the gap (but no starting structure put a second hole into the first one's distortion).", "Counting from the valence-band top, the study from r²SCAN's energies, in the same gap, has (0/−1) at 1.99 eV. That study's energy at a charge of 0 isn't plain r²SCAN's, whose self-interaction tends to spread a carrier. The trapped hole's energy is taken from its orbital, as calculated in the same structure without that carrier.", "At a charge of 0, with one unpaired electron and 93% of the atoms' spin on two O, it has 4 Sr at 2.76 to 3.32 Å and 10 O at 2.85 to 3.36 Å, where O had 9 O at 1.45 to 3.34 Å and 3 Sr at 2.51 to 2.56 Å, and lies 0.4 Å off the site, and one O atom has moved 1.1 Å away from the defect's site. At a charge of −1, it has 4 Sr at 2.73 to 3.15 Å and 9 O at 2.95 to 3.27 Å, where O had 4 O at 1.45 to 3.25 Å and 3 Sr at 2.51 to 2.56 Å, and lies 0.5 Å off the site, and one O atom has moved 1.0 Å away from the defect's site.", "At a charge of 0, HSE06 leaves a force of 1.2 eV/Å, net of any in the perfect cell, on an atom, so that state might gain up to some tenths of an eV by relaxing. With self-interaction taken out, the study in r²SCAN traps a hole 1.99 eV from the valence-band top, at a charge of 0. Methods can differ by half an eV or more on such a carrier, even on one structure.", "HSE06 often makes so wide a gap too narrow, by a few tenths of an eV or, in the widest, by over 2 eV, so levels may lie further from one edge or both than is given, and one just inside the true gap may be missed."]}, "run_times": {"this_property": ["Our DFT code, r²SCAN single point (8 atoms, 96 k-points): 3 s on 4 vCPUs (AMD EPYC 9R45).", "Our DFT code, HSE06 single point (8 atoms, 108 k-points): 20 s on 16 vCPUs (AMD EPYC).", "Our DFT code, r²SCAN single point with band energies (8 atoms, 245 k-points, bands at 4 k-points): 8 s on 4 vCPUs (Intel Xeon 6975P-C).", "Our DFT code, r²SCAN DFPT Γ-point phonons, permittivity and Born charges with their ground state (8 atoms, 128 k-points, further k-points of its own for the field's response): 54 s on 4 vCPUs (Intel Xeon 6975P-C).", "pydefect, finite-size charge corrections, 21 runs: 2 to 3 s each on 4 vCPUs (AMD EPYC), summing to 52 s.", "Its runs, timed or not, include those on the perfect crystal, and the semilocal search for the defect's structures."]}}